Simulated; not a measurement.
{"formula": "CaPd5P2", "space_group": "Immm", "property": "vacancy", "of": {"defect": "P vacancy", "charge": 0}, "method": {"name": "r²SCAN supercell, relaxed in a fixed cell", "program": "dft", "known_error": "In 25 pure metals the vacancy's energy was 0.3 eV from the measured one on average and up to 1.1 eV off; no alloy or metallic compound was checked, and of magnetic compounds only two oxides, whose O vacancies were 0.3 and 0.9 eV too high."}, "notes": ["It is in a supercell of 64 atoms that repeats every 10.7 Å.", "In the compound the chemical potential of P is at most its element's, and wherever it is lower, the vacancy costs less by as much."], "values": {"formation_energy_with_its_atom_put_in_its_element_eV": 2.08, "the_same_with_no_atom_moved_eV": 2.46, "element_as": "black P (space group Cmce; measured enthalpies usually start from red P or else from white P, which lies higher)", "change_of_net_moment_muB": 0.0}, "structure": {"cell": {"a": 4.043, "b": 6.951, "c": 9.356}, "sites": [["Ca", "2a", 0, 0, 0], ["Pd", "2d", 0.5, 0, 0.5], ["Pd", "8l", 0, 0.198, 0.3452], ["P", "4j", 0.5, 0, 0.2525]], "relaxed_in": "r²SCAN", "starting_structure": "a calculated one from the Open Quantum Materials Database"}, "ground_state": {"method": "r²SCAN", "program": "dft", "energy_above_hull_meV_per_atom": 47, "magnetic_order": "none"}, "notes_on_the_results": {"notes": ["Relaxing moves the nearest atoms: 7 Pd by between 0.25 Å inwards and 0.07 Å outwards.", "A learned potential (PET-OMat) gave DFT its first guess, and found no other low minimum by pushing the atoms around this vacancy."]}, "run_times": {"this_property": ["The learned potential PET-OMat, relaxations of a supercell with a vacancy (63 atoms, 1 defect position): 56 s on 16 vCPUs (AMD EPYC).", "r²SCAN relaxation in a fixed cell, 2 runs (16 k-points, 5 steps): 40 s (64 atoms) and 56 s (63 atoms) on 16 vCPUs (AMD EPYC).", "r²SCAN single point, 5 runs: from 26 s (8 atoms, 1,176 k-points) to 2.0 min (63 atoms, 147 k-points) on 16 vCPUs, summing to 6.1 min.", "r²SCAN single point (8 atoms, 128 k-points): 21 s on 4 vCPUs (Intel Xeon).", "Together these used 2.3 vCPU-hours.", "Its runs, timed or not, include those on the perfect crystal, but not any shared ones behind its element's energy."]}}